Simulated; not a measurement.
{"series": "Core levels after adsorption of aldehydes and ketones on α-cristobalite SiO₂(101) with 4.9 single silanols per nm²", "what_changes": "the groups on the carbonyl", "about": "These values are gathered from the members' own records, and the series may have further members that aren't given here. A pair of members is compared in the methods that have both. The methods disagree on it if two put it in opposite orders, each by more than any stated margin, and it's otherwise too close to tell if one is within that margin. Signs are counted likewise. A percentage is null where the mean size is within the margin. Agreement between methods doesn't show that they're right.", "quantities": [{"quantity": "O 1s binding energy from the clean face's vacuum level, in eV", "methods_and_checks": ["Plane-wave PAW DFT in VASP 6.6.1, as the difference of total energies with and without a core hole, corrected on a surface for the hole's periodic images. Each functional takes the same structure, which r²SCAN+rVV10 in our DFT code relaxed, mostly from a learned potential's proposal. Each element's binding energies are tied to one measured line, so the functionals' agreement on their size shows little, and it's their changes between members that test them. The runs have a frozen core, and on our test molecules r²SCAN's 2p shifts of Al, Si, P and S were on average 6 to 7% larger than all-electron PySCF's, by up to 0.6 eV, and some metals' were off by as large a share or more. A small shift whose initial- and final-state parts nearly cancel can be off by a larger one. A member with unlike atoms of an element gives the sort that its note names. Unless the quantity names an element, that atom can be of another element from one member to the next, as the one that binds comes first. Outside metals each face has its own zero, its vacuum level, so a change of binding energy between faces includes that of their potentials, and spectra wouldn't show it as it stands. Members can differ in their site and coverage, and their own records have the known errors."], "members": [{"member": "MeCHO", "note": "1s of O in MeCHO (which has no bond to the surface), bonded to C; its own record has a doubt; its sort is unchecked against measurements. Its energy was slow to settle, probably as electrons drifted into a level that the hole pulls down, so every functional's value may include some or all of that transfer.", "HSE06": 538.92, "PBEsol": 538.95}, {"member": "acetone", "note": "1s of O in acetone (which has no bond to the surface), bonded to C; its sort is unchecked against measurements", "r²SCAN": 538.4, "HSE06": 538.4, "PBEsol": 538.46}, {"member": "butanal", "note": "1s of O in butanal (which has no bond to the surface), bonded to C; its sort is unchecked against measurements", "r²SCAN": 538.74, "HSE06": 538.73, "PBEsol": 538.79}, {"member": "benzaldehyde", "note": "1s of O in benzaldehyde (which has no bond to the surface), bonded to C; its sort is unchecked against measurements", "r²SCAN": 537.96, "HSE06": 537.95, "PBEsol": 538.02}]}, {"quantity": "shift of the named atom's line from the free molecule's, in eV", "methods_and_checks": ["Plane-wave PAW DFT in VASP 6.6.1, as the difference of total energies with and without a core hole, corrected on a surface for the hole's periodic images. Each functional takes the same structure, which r²SCAN+rVV10 in our DFT code relaxed, mostly from a learned potential's proposal. Each element's binding energies are tied to one measured line, so the functionals' agreement on their size shows little, and it's their changes between members that test them. The runs have a frozen core, and on our test molecules r²SCAN's 2p shifts of Al, Si, P and S were on average 6 to 7% larger than all-electron PySCF's, by up to 0.6 eV, and some metals' were off by as large a share or more. A small shift whose initial- and final-state parts nearly cancel can be off by a larger one. A member with unlike atoms of an element gives the sort that its note names. Unless the quantity names an element, that atom can be of another element from one member to the next, as the one that binds comes first. Outside metals each face has its own zero, its vacuum level, so a change of binding energy between faces includes that of their potentials, and spectra wouldn't show it as it stands. Members can differ in their site and coverage, and their own records have the known errors."], "members": [{"member": "MeCHO", "note": "1s of O in MeCHO (which has no bond to the surface), bonded to C; counted from free MeCHO's O bonded to C; its own record has a doubt; its sort is unchecked against measurements. Its energy was slow to settle, probably as electrons drifted into a level that the hole pulls down, so every functional's value may include some or all of that transfer.", "HSE06": 0.46, "PBEsol": 0.39}, {"member": "acetone", "note": "1s of O in acetone (which has no bond to the surface), bonded to C; counted from free acetone's O bonded to C; its sort is unchecked against measurements", "r²SCAN": 0.62, "HSE06": 0.6, "PBEsol": 0.58}, {"member": "butanal", "note": "1s of O in butanal (which has no bond to the surface), bonded to C; counted from free butanal's O bonded to C; its sort is unchecked against measurements", "r²SCAN": 0.54, "HSE06": 0.53, "PBEsol": 0.5}, {"member": "benzaldehyde", "note": "1s of O in benzaldehyde (which has no bond to the surface), bonded to C; counted from free benzaldehyde's O bonded to C; its sort is unchecked against measurements", "r²SCAN": 0.56, "HSE06": 0.55, "PBEsol": 0.53}]}, {"quantity": "C 1s binding energy from the clean face's vacuum level, in eV", "methods_and_checks": ["Plane-wave PAW DFT in VASP 6.6.1, as the difference of total energies with and without a core hole, corrected on a surface for the hole's periodic images. Each functional takes the same structure, which r²SCAN+rVV10 in our DFT code relaxed, mostly from a learned potential's proposal. Each element's binding energies are tied to one measured line, so the functionals' agreement on their size shows little, and it's their changes between members that test them. The runs have a frozen core, and on our test molecules r²SCAN's 2p shifts of Al, Si, P and S were on average 6 to 7% larger than all-electron PySCF's, by up to 0.6 eV, and some metals' were off by as large a share or more. A small shift whose initial- and final-state parts nearly cancel can be off by a larger one. A member with unlike atoms of an element gives the sort that its note names. Unless the quantity names an element, that atom can be of another element from one member to the next, as the one that binds comes first. Outside metals each face has its own zero, its vacuum level, so a change of binding energy between faces includes that of their potentials, and spectra wouldn't show it as it stands. Members can differ in their site and coverage, and their own records have the known errors."], "members": [{"member": "MeCHO", "note": "1s of C in MeCHO (which has no bond to the surface), bonded to H, O and C; its own record has a doubt; its sort is unchecked against measurements. Its energy was slow to settle, probably as electrons drifted into a level that the hole pulls down, so every functional's value may include some or all of that transfer. Its values, but for PBEsol's, are from a second start, which stops sooner, with less transfer of electrons, and where a transfer is real the first may be the better.", "HSE06": 294.52, "PBEsol": 294.15}, {"member": "acetone", "note": "1s of C in acetone (which has no bond to the surface), bonded to O and 2 C; its own record has a doubt; its sort is unchecked against measurements. Its energy was slow to settle, probably as electrons drifted into a level that the hole pulls down, so every functional's value may include some or all of that transfer.", "HSE06": 294.32, "PBEsol": 294.03}, {"member": "butanal", "note": "1s of C in butanal (which has no bond to the surface), bonded to H, O and C; its own record has a doubt; its sort is unchecked against measurements. Its energy was slow to settle, probably as electrons drifted into a level that the hole pulls down, so every functional's value may include some or all of that transfer.", "HSE06": 294.18, "PBEsol": 293.84}, {"member": "benzaldehyde", "note": "1s of C in benzaldehyde (which has no bond to the surface), bonded to H, O and C; its own record has a doubt; its sort is unchecked against measurements. Its energy was slow to settle, probably as electrons drifted into a level that the hole pulls down, so every functional's value may include some or all of that transfer.", "HSE06": 293.54, "PBEsol": 293.16}]}]}